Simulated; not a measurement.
{"formula": "Mg3MnTe4", "space_group": "Pmn2_1", "property": "dielectric response", "method": {"name": "r²SCAN+rVV10 finite displacements for the vibrations and the Born charges, by forces and Berry phases, and HSE06 perturbation theory for the electronic permittivity, at 0 K, in its magnetic order and averaged over that order's domains", "program": "dft", "known_error": "In our tests of this method on magnetic insulators in which HSE06 gave a value, most of them with a U, the electronic permittivity was typically 5% from the measured one (12 crystals, whose mean errors reached 10%), and the static one typically 7% (15, many measured at room temperature, whose mean errors reached 21%)."}, "notes": ["The indices and the reflectance, at normal incidence, hold well below the gap and above the vibrations, and the polarisability is by Clausius and Mossotti's relation. A single permittivity is a mean over directions, and the single index and the reflectance follow from the mean electronic permittivity. The principal indices are listed lowest first, and the birefringence is their spread.", "Tensors have x along a and y in the plane of a and b, and a Born tensor is that of the atom at its site's listed position, with a row for each direction of the field. An element's sites are numbered in the structure's order.", "The listed frequencies are harmonic, at Γ and transverse, with each degenerate set given once. Stability away from Γ wasn't calculated.", "The static permittivity is for a cell that keeps its shape, so it leaves out any part from a piezoelectric strain.", "The values leave out spin–orbit coupling.", "The remaining notes are on the crystal's structure and ground state.", "Without a U, the gap in r²SCAN+rVV10 of a compound with moments on an open d shell can be several times too narrow.", "With spin–orbit coupling a gap in r²SCAN+rVV10 is usually too narrow, so it needn't be nearer the real one than the gap without.", "r²SCAN+rVV10 can choose the wrong magnetic order, or give one to a crystal that really has none."], "caution": "Some of these results are doubtful; see the notes after them.", "values": {"static_permittivity": 7.44, "electronic_permittivity": 5.2, "ionic_permittivity": 2.24, "refractive_index": 2.28, "principal_refractive_indices": [2.27, 2.274, 2.3], "birefringence": 0.03, "reflectance_below_the_gap": 0.152, "electronic_polarisability_Å3_per_formula_unit": 36.7, "static_permittivity_tensor": [[7.3, 0, 0], [0, 7.31, 0], [0, 0, 7.71]], "electronic_permittivity_tensor": [[5.15, 0, 0], [0, 5.17, 0], [0, 0, 5.29]], "born_charges_e": [{"site": "Mg1", "mean": 1.93, "tensor": [[2.0, 0, 0], [0, 1.79, 0.04], [0, -0.11, 1.99]]}, {"site": "Mg2", "mean": 1.94, "tensor": [[1.85, -0.04, -0.07], [0.09, 1.98, 0.02], [0.08, -0.06, 2.0]]}, {"site": "Mn", "mean": 1.79, "tensor": [[1.78, 0, 0], [0, 1.72, 0.01], [0, 0.01, 1.86]]}, {"site": "Te1", "mean": -1.89, "tensor": [[-1.77, 0, 0], [0, -1.99, -0.08], [0, -0.04, -1.91]]}, {"site": "Te2", "mean": -1.88, "tensor": [[-1.78, 0, 0], [0, -1.76, 0], [0, -0.01, -2.11]]}, {"site": "Te3", "mean": -1.91, "tensor": [[-1.97, 0.11, -0.07], [0.04, -1.86, 0.04], [-0.06, 0.02, -1.91]]}], "infrared_active_frequencies_cm-1": [38, 53, 54, 57, 58, 59, 69, 70, 72, 73, 100, 107, 114, 116, 121, 184, 185, 186, 187, 188, 235, 235, 235, 236, 238, 240, 242, 244, 248, 252, 257, 258, 261, 269], "permittivity_that_each_adds": [0.0, 0.0, 0.0, 0.0, 0.0, 0.0, 0.0, 0.0, 0.0, 0.0, 0.0, 0.0, 0.0, 0.0, 0.0, 0.15, 0.17, 0.0, 0.01, 0.16, 0.0, 0.01, 0.05, 0.54, 0.15, 0.38, 0.03, 0.27, 0.14, 0.03, 0.07, 0.04, 0.05, 0.01], "other_optical_frequencies_cm-1": [37, 39, 56, 70, 99, 119, 186, 235, 236, 240, 255], "highest_polar_longitudinal_frequency_cm-1": 286}, "structure": {"cell": {"a": 9.067, "b": 7.847, "c": 7.399}, "sites": [["Mg", "2a", 0, 0.1649, 0], ["Mg", "4b", 0.2496, 0.3327, 0.4995], ["Mn", "2a", 0, 0.8326, 0.4994], ["Te", "2a", 0, 0.161, 0.6224], ["Te", "2a", 0, 0.8318, 0.1298], ["Te", "4b", 0.2468, 0.6688, 0.622]], "relaxed_in": "r²SCAN+rVV10", "starting_structure": "a calculated one from the Alexandria database"}, "ground_state": {"method": "r²SCAN+rVV10", "program": "dft", "energy_above_hull_meV_per_atom": 14, "magnetic_order": "antiferromagnetic"}, "notes_on_the_results": {"notes": ["Those differ slightly, which adds to the error of any difference between the runs, and can by itself fail a check.", "Perturbation theory here doesn't take r²SCAN with spin, so the electronic permittivity is HSE06's, on the same structure. The field's k-mesh was a little too coarse. So HSE06's response is corrected by half of the change that PBEsol+U shows from that mesh to a converged one, since HSE06's electronic permittivity changed by about that share in our tests. Uncorrected, the mean electronic permittivity is 5.14.", "Of the 2.24 that the ions add to the mean permittivity, 0.54 comes from the vibration at 236 cm⁻¹ (kinetic energy 84% Mg and 16% Te), 0.38 from that at 240 cm⁻¹ (84% Mg and 16% Te) and 0.27 from that at 244 cm⁻¹ (85% Mg and 15% Te). The lowest vibration that adds 0.1 or more is at 184 cm⁻¹ (74% Mn and 25% Te), and adds 0.15. The polar vibrations' mean frequency, weighted by what each adds and taken over inverse squares, is 225 cm⁻¹.", "The lowest optical vibration's kinetic energy is 76% Te and 17% Mn, and the highest one's 95% Mg.", "For comparison, the crystal was relaxed again and calculated wholly in PBEsol, with a U of 3.9 eV on Mn, without dispersion forces. Its volume there is 0.6% larger. Its gap on the k-mesh is then 2.32 eV. That gives a mean electronic permittivity of 5.83 and a static one of 8.14, with the lowest vibration at 34 cm⁻¹. That relaxation, and any run in PBEsol with phonons or Berry phases, count in this record's times, but not in its values.", "The remaining notes are on the crystal's structure and ground state.", "The ground state's band edges weren't searched for again with spin–orbit coupling, so its gap with that may be too wide."]}, "run_times": {"this_property": ["r²SCAN+rVV10 finite-difference Γ-point phonons with their ground state (32 atoms, 16 k-points, spin-polarised): 33 min on 16 vCPUs (Intel Xeon).", "r²SCAN+rVV10 single point with Berry-phase polarisation, 49 runs (32 atoms, 36 k-points, spin-polarised): 55 s to 5.9 min each on 16 vCPUs (Intel Xeon), summing to 2.0 h.", "HSE06 single point (32 atoms, 9 k-points, spin-polarised): 3.0 min on 16 vCPUs (Intel Xeon).", "HSE06 DFPT permittivity and Born charges with their ground state (32 atoms, 9 k-points, spin-polarised): 4.4 h on 32 vCPUs (Intel Xeon).", "PBEsol+U single point, 3 runs (32 atoms, spin-polarised): from 15 s (12 k-points) to 33 s (40 k-points) on 16 vCPUs (Intel Xeon), summing to 79 s.", "PBEsol+U single point with band energies, 4 runs (32 atoms, spin-polarised): from 42 s (40 k-points, bands at 5 k-points) to 2.3 min (45 k-points, bands at 56 k-points) on 16 vCPUs (Intel Xeon), summing to 5.9 min.", "PBEsol+U DFPT permittivity and Born charges with their ground state (32 atoms, 9 k-points, spin-polarised): 40 min on 16 vCPUs (Intel Xeon).", "PBEsol+U DFPT permittivity and Born charges with their ground state (32 atoms, 16 k-points, further k-points of its own for the field's response, spin-polarised): 3.5 min on 16 vCPUs (Intel Xeon).", "PBEsol+U relaxation (32 atoms, 12 k-points, spin-polarised, 4 steps): 50 s on 16 vCPUs (Intel Xeon).", "PBEsol+U DFPT Γ-point phonons, permittivity and Born charges with their ground state (32 atoms, 16 k-points, further k-points of its own for the field's response, spin-polarised): 21 min on 16 vCPUs (Intel Xeon).", "Together these used 203 vCPU-hours."]}}